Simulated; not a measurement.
{"compound": "Zr(C14H20OSi2)Br2", "formula": "C14H20Br2OSi2Zr", "g_per_mol": 511.5, "ligands_with_charges_guessed_from_their_bond_lengths": {"C14H20OSi2": "C[Si](C)(O[Si](C)(C)[c-]1cccc1)[c-]1cccc1, bound by 10 C", "Br": "[Br-], bound by 1 Br"}, "crystal": "The start is a measured structure (at 100 K, Aaron J. Rossini et al., 2010, doi:10.1021/ja107749b; COD 4103714). As it's used here, it's in P2_1/c and is made of molecules, with 4 C14H20Br2OSi2Zr in a primitive cell.", "method": "Plane-wave PAW DFT in VASP 6.6.1, at 520 eV, without spin–orbit coupling. rev-vdW-DF2 relaxed the crystal, with its cell and in its starting symmetry unless a mode at Γ proved clearly unstable, and the free molecule. r²SCAN-D4, r²SCAN+rVV10 and, in all but the dearest crystals, PBE0-D4 are single points on those structures. The compound is taken to stay this crystal and to evaporate whole: melting, other crystal forms, the loss of a ligand and decomposition weren't calculated, so a value doesn't show that it can be sublimed. Each molecule is in a cube that keeps it over 9 Å from its images, with a dipole correction. The crystal's k-mesh is 2×2×1 for its energies, in a primitive cell of 8.5×13.5×15.4 Å, and repeats over at least 10.5 Å for its relaxation. PBE0's exact exchange is cut off at 7 Å in both phases. No larger or smaller molecule was tried in the vapour. Its vibrations weren't calculated, so it has no vapour pressure, and the crystal's stability is untested.", "known_errors": ["In a check against measurements, rev-vdW-DF2 met our marks for enthalpies and temperatures, but missed our mark for changes between like compounds. They're mostly halides, carbonyls, cyclopentadienyls and β-diketonates, with no amide or alkoxide. Some vibrations, single points and gases' shapes were redone after its first scores.", "On 69 measured crystals the enthalpy's mean error was 13% in rev-vdW-DF2, 13% in r²SCAN-D4, 19% in r²SCAN+rVV10 and 11% in PBE0-D4, with biases of +8%, +3%, +17% and +3%. Part of that is the measurements', as two of one compound differ by 13% on average, in the 39 that have several. In rev-vdW-DF2 the change between 92 like pairs was off by 14 kJ/mol (81% of its mean size), with the right sign in 40 of the 53 changes of 10 kJ/mol or more.", "On 29, the kelvins at which a measured pressure is reached were off by 8%, 12%, 8% and 12%, in that order of methods, and the pressures by a mean 1.0, 1.6, 1.0 and 1.7 powers of ten. For the 16 metal-organics, hypothetical packings included, log10 of the calculated pressure over the measured one averaged +1.2, +1.9, +0.1 and +2.4, and 9 M(acac)3's entropies of sublimation were 12 to 20% too high, which r²SCAN+rVV10's high enthalpies offset.", "Hypothetical packings were off by 24% in 25 enthalpies and 15% in 6 temperatures, in rev-vdW-DF2. The worst temperature, ZrBr4's, was off by -44%.", "A second DFT program, our DFT code, repeated 44 early crystals' static energies on the same structures. It differed by a mean 1.5% in r²SCAN+rVV10, but was always lower in rev-vdW-DF2: by 4 to 7% for compounds with carbon, and by up to 18% for halides.", "In small crystals, 680 eV (six tested) or finer grids (five) moved the static energies by 0.6% at most. Another 3 Å on the least vacuum and the mesh's least repeat (eleven) moved them by up to 0.3%, or 2% in SbI3. A larger cell for the vibrations moved six crystals' entropies by up to 1.6%, and their lowest optical modes by up to 7%, but in 39 whose first cell had forces of over 0.04 eV/Å it moved the entropy by up to 6%, and in 17 of those a low mode by 10 to 58%. ", "For a random 30 early molecules of over 35 atoms, a longer search of the gas's shapes, from another seed, gained at most 0.6 kJ/mol (0.3% of the static energy). "], "spin": {"net_unpaired_electrons": "0", "about": "No other spin of the crystal's own molecule was calculated."}, "sublimation": [{"change": "Zr(C14H20OSi2)Br2, crystal → Zr(C14H20OSi2)Br2, gas", "static_energy_kJ_per_mol": {"rev-vdW-DF2": 142.8, "r²SCAN-D4": 122.5, "r²SCAN+rVV10": 144.2, "PBE0-D4": 127.1, "range": "21.7 kJ/mol, 16% of their mean size"}, "enthalpy_at_298_K_kJ_per_mol_guessed_as_2RT_less": {"rev-vdW-DF2": 137.8, "r²SCAN-D4": 117.6, "r²SCAN+rVV10": 139.2, "PBE0-D4": 122.1, "range": "21.6 kJ/mol, 17% of their mean size"}}], "parts_of_the_first_static_energy_kJ_per_mol": {"parting_the_rigid_molecules_in_rev-vdW-DF2": 146.9, "their_relaxing_in_the_gas_in_rev-vdW-DF2": -4.1, "the_D4_term_of_r²SCAN-D4": 74.5, "the_D4_term_of_PBE0-D4": 128.3}, "in_rev-vdW-DF2": {"mean_bonds_Å": {"measured": {"Zr–Br": 2.607, "Zr–C": 2.513}, "relaxed_crystal": {"Zr–Br": 2.617, "Zr–C": 2.52}, "gas": {"Zr–Br": 2.597, "Zr–C": 2.533}}, "crystal": {"density_g_per_cm3": 1.921, "short_contacts_between_molecules_Å": {"O···H": 2.4, "C···H": 2.68, "Si···H": 3.15}, "space_group": "P2_1/c", "hall_symbol": "-P 2ybc", "cell_Å_and_degrees": [13.547, 8.543, 15.382, 90.0, 96.648, 90.0], "fractional_sites": "Zr 0.7009 0.5912 0.1879; Br 0.6280 0.6400 0.0245; Br 0.8442 0.4006 0.1592; Si 0.8808 0.6564 0.3970; Si 0.7280 0.3877 0.4150; O 0.8035 0.5375 0.4418; C 0.9910 0.5459 0.3676; C 0.9177 0.8162 0.4766; C 0.8003 0.2052 0.4006; C 0.6445 0.3679 0.5028; C 0.7785 0.8544 0.1571; C 0.6953 0.8843 0.2038; C 0.5228 0.5302 0.2082; C 0.5607 0.3924 0.1716; C 0.8495 0.7710 0.2134; C 0.7170 0.8211 0.2891; C 0.5742 0.5504 0.2930; C 0.6352 0.3299 0.2336; C 0.8121 0.7456 0.2959; C 0.6471 0.4288 0.3096; H 0.0410 0.5154 0.4269; H 0.0349 0.6163 0.3259; H 0.9685 0.4377 0.3318; H 0.9650 0.9014 0.4468; H 0.9607 0.7702 0.5364; H 0.8525 0.8789 0.4955; H 0.7506 0.1026 0.3918; H 0.8530 0.1835 0.4594; H 0.8423 0.2121 0.3434; H 0.6051 0.4789 0.5117; H 0.6880 0.3354 0.5653; H 0.5887 0.2757 0.4853; H 0.7846 0.8867 0.0895; H 0.6268 0.9436 0.1781; H 0.4654 0.6068 0.1761; H 0.5381 0.3480 0.1060; H 0.9202 0.7276 0.1963; H 0.6699 0.8294 0.3416; H 0.5603 0.6430 0.3386; H 0.6795 0.2262 0.2245"}, "gas": {"Zr(C14H20OSi2)Br2": {"search": "The learned potential OrbMol-v2 relaxed 16 shaken starts, with any groups turned, and no other isomer tried. DFT relaxed the shape that it has in the crystal's start, and the potential's lowest. They ended within 0.3 kJ/mol.", "ligand_atoms_at_bonding_distance": "Zr has 2 Br and 10 C", "dipole_D": 4.19, "structure_Å": "Zr -0.683 -0.029 -0.470; Br -2.401 -0.264 -2.402; Br 1.516 -0.546 -1.754; Si 1.718 1.836 1.938; Si 1.392 -1.183 2.596; O 1.575 0.447 2.830; C 3.323 1.854 0.980; C 1.611 3.259 3.143; C 2.915 -1.922 1.804; C 1.050 -1.930 4.275; C -0.943 2.415 -1.180; C -1.865 2.187 -0.117; C -2.275 -1.610 0.711; C -1.467 -2.438 -0.121; C 0.360 2.286 -0.657; C -1.116 1.925 1.054; C -1.437 -1.048 1.702; C -0.144 -2.374 0.360; C 0.284 1.950 0.736; C -0.088 -1.487 1.485; H 4.176 1.698 1.660; H 3.472 2.823 0.475; H 3.345 1.066 0.212; H 2.435 3.217 3.873; H 0.663 3.232 3.702; H 1.667 4.226 2.619; H 2.840 -3.020 1.750; H 3.811 -1.677 2.396; H 3.063 -1.542 0.781; H 1.897 -1.759 4.958; H 0.884 -3.016 4.198; H 0.153 -1.481 4.730; H -1.205 2.611 -2.216; H -2.949 2.201 -0.203; H -3.343 -1.436 0.590; H -1.810 -2.985 -0.996; H 1.279 2.375 -1.230; H -1.534 1.752 2.043; H -1.767 -0.402 2.513; H 0.711 -2.877 -0.084"}}}, "run_times": ["r²SCAN single point on a molecule, to choose its spin, in VASP (40 atoms): 81 s on 16 vCPUs (AMD EPYC).", "rev-vdW-DF2 relaxation of a crystal and its cell in VASP (160 atoms): 1,899 s on 16 vCPUs (AMD EPYC).", "single points on a crystal, up to r²SCAN+rVV10, in VASP (160 atoms): 525 s on 16 vCPUs (AMD EPYC).", "single points on a crystal, up to PBE0, in VASP (160 atoms): 3,589 s on 16 vCPUs (AMD EPYC).", "rev-vdW-DF2 single point on a molecule in its crystal's shape, in VASP (40 atoms): 147 s on 16 vCPUs (Intel Xeon).", "a search of a molecule's shapes, with the learned potential OrbMol-v2 (40 atoms): 74 s on 8 vCPUs (Intel Xeon).", "rev-vdW-DF2 relaxation of a molecule in VASP, 2 runs (40 atoms): 738 to 1,221 s each on 16 vCPUs (AMD EPYC).", "single points on a molecule, up to r²SCAN+rVV10, in VASP (40 atoms): 424 s on 16 vCPUs (Intel Xeon).", "single points on a molecule, up to PBE0, in VASP (40 atoms): 242 s on 16 vCPUs (AMD EPYC)."]}